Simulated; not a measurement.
{"formula": "Ta2NbMo2", "space_group": "C2/m", "property": "optical response and colour of a metal", "method": {"name": "r²SCAN", "program": "dft", "known_error": "In our tests on 21 metals, its reflectance near 633 nm missed the measured one by 4 percentage points in the median, but by 19 to 28 in copper, TiN and AuAl₂, and in an earlier test by 38 in VN."}, "notes": ["The spectrum is that of independent particles, without local fields or spin–orbit coupling. The free electrons' damping isn't calculated, but taken as 0.1 eV. The transitions between bands are smeared by 0.1 eV, and their lifetimes, which would smooth peaks and dips, are left out.", "A reflectance is a flat surface's at normal incidence, and the colour is that of its mirror reflection in daylight. They and ε are means over polarisations. The film is free-standing and has that mean ε, and the sunlight is AM1.5G. The sphere is far smaller than the wavelength, and a value for a range is a mean over photon energy.", "The lowest plasmon is taken as the first energy at which ε₁ rises through zero with an ε₂ under 2, or under 5 if that zero is sharp. The strongest peak of energy loss can lie far higher. Over 8 eV ε₁ often grazes zero, so the plasmon can be many eV wide, and another zero could have counted. Its energy hasn't been tested against measurement."], "structure": {"cell": {"a": 9.786, "b": 4.509, "c": 8.059, "beta": 107.38}, "sites": [["Ta", "4i", 0.0526, 0, 0.3487], ["Ta", "4i", 0.1523, 0, 0.0415], ["Nb", "4i", 0.2526, 0, 0.7393], ["Mo", "4i", 0.3527, 0, 0.4461], ["Mo", "4i", 0.4498, 0, 0.1499]], "relaxed_in": "r²SCAN", "starting_structure": "a calculated one from the Alexandria database"}, "values": {"unscreened_plasma_energy_of_free_electrons_eV": 5.76, "least_unscreened_plasma_energy_over_polarisations_eV": 5.58, "polarisation_of_plasmon_and_onset": "none, as they are those of the mean ε", "lowest_plasmon_eV": 10.54, "interband_onset_eV": null, "reflectance_percent": {"450 nm": 56, "550 nm": 55, "633 nm": 57, "650 nm": 58}, "permittivity_at_633_nm": {"ε1": -1.7, "ε2": 23}, "interband_ε2": {"0.5 eV": 88, "0.75 eV": 59, "1 eV": 49, "1.25 eV": 39, "1.5 eV": 27, "2 eV": 22, "3 eV": 22, "5 eV": 19}, "plasmonic_quality_−ε1/ε2_at_633_nm": 0.07, "colour_CIELAB": {"L*": 79, "a*": 1, "b*": 0, "C*": 1}, "sunlight_absorbed_by_an_opaque_piece_percent": 34, "daylight_through_a_10_nm_film_percent": 19, "width_of_hyperbolic_range_eV": 0.0, "absorption_of_a_small_sphere_in_water_um2_per_um3": {"400 to 700 nm": 11, "700 to 1350 nm": 4.0}, "mean_interband_ε2_from_800_to_2500_nm": 49}, "ground_state": {"method": "r²SCAN", "program": "dft", "energy_above_hull_meV_per_atom": 29, "magnetic_order": "none"}, "notes_on_the_results": {"notes": ["The free electrons' plasma energy is 5.76 eV (6.0 perpendicular to the ab plane, 5.7 along a and 5.6 along b). The mean ε₁ first rises through zero at 2.09 eV, but with an ε₂ of 23 that is too damped to count as a plasmon. The lowest zero that is sharp, or has little loss, is the plasmon at 10.54 eV.", "The mean ε₂ of the transitions between bands is already over 1 at 0.3 eV, the lowest energy that is looked at, so no onset is given. A clear window, in which it stays under 1 just above the plasmon, is looked for only where the plasmon lies under 5 eV.", "At 633 nm, depending on the polarisation, the reflectance runs from 54 to 60%, a contrast of 6 points.", "The absorption of a small sphere of it in water has no strong, clear peak between 0.5 and 5 eV, but rises to 29 μm² per μm³ by 5 eV. The sphere's plasmon needs ε₁ near −3.5 and a small ε₂.", "From 2.52 eV to 3.16 eV, ε₁ is negative for one polarisation and positive for another, and that is the widest of several such stretches. But to count as hyperbolic it has to be larger in size than ε₂ in both, and no such range is 0.05 eV wide. Within that stretch it comes nearest at 3.06 eV, where ε is −0.72 + 22i at 50° from a and 0.73 + 22i at 33° from c."]}, "run_times": {"this_property": ["r²SCAN single point with independent-particle optics (10 atoms, 384 k-points, 192-point k-mesh for the optics, 170 bands, k·p interpolation between the k-points): 71 s on 16 vCPUs (AMD EPYC)."]}}